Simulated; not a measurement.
{"formula": "La3Ru2Pd", "space_group": "P4/mmm", "property": "Bader charges", "method": {"name": "r²SCAN, with Bader's analysis of the density", "program": "our DFT code", "known_error": "In our tests on over 100 crystals, our DFT code's and VASP's mean charges of an element differed by 0.01 e in the median, and by about 0.3 e at most, in perchlorates, where our DFT code's match a calculation with all the electrons."}, "notes": ["Sites are numbered by element in the order of the structure's list, and are given only where an element's atoms differ by 0.05 e or more.", "A Bader charge is not an oxidation state: in a salt it's usually smaller, and in an alloy it also counts how the atoms share the space.", "Our own script averages the atoms' charges, and gives any maximum of the density on a bond between two like atoms of a non-metal or metalloid to those atoms.", "Electrons between the atoms, as in an electride, count as an atom's unless the density has a maximum there."], "values": {"mean_charges_e": {"La": 1.25, "Ru": -1.31, "Pd": -1.15}, "charges_of_unlike_sites_e": {"La1": 1.2, "La2": 1.28}, "mean_basin_volumes_Å3": {"La": 21.0, "Ru": 24.8, "Pd": 25.6}}, "structure": {"cell": {"a": 3.511, "c": 11.211}, "sites": [["La", "1a", 0, 0, 0], ["La", "2g", 0, 0, 0.3232], ["Ru", "2h", 0.5, 0.5, 0.1642], ["Pd", "1d", 0.5, 0.5, 0.5]], "relaxed_in": "r²SCAN", "starting_structure": "a calculated one from the Alexandria database"}, "ground_state": {"method": "r²SCAN", "program": "our DFT code", "energy_above_hull_meV_per_atom": 107, "magnetic_order": "none"}, "run_times": {"this_property": ["Our DFT code, r²SCAN single point with Bader charges (6 atoms, 588 k-points): 32 s on 4 vCPUs (Intel Xeon)."]}}